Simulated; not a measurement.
{"formula": "MnIr3Al4", "space_group": "Pmmm", "property": "Mössbauer parameters", "of": {"nucleus": "193Ir"}, "method": {"name": "r²SCAN", "program": "dft", "known_error": "These runs use the DFT code's usual PAW data, as the ground state did."}, "notes": ["The hyperfine field rests on the calculated magnetic order, leaves out its orbital and dipolar parts, which can be as large, and isn't given as a value. It has hardly been tested at this nucleus, and may be several times off.", "Spin–orbit coupling is left out, which can move the gradients at and beside Ir. In our tests it moved some heavy elements' by next to nothing, and Bi's in Bi₂Se₃ by over half.", "The gradients are those of the magnetic state, whose order, uneven filling of the orbitals or slight distortion can give a site a gradient or an asymmetry that the structure's symmetry forbids.", "Where the asymmetry is near 1, the signs and Vzz's axis say little.", "The remaining notes are on the crystal's structure and ground state.", "r²SCAN can give a metal moments that are too large, or that the real one lacks, and can choose the wrong order."], "caution": "Some of these results are doubtful; see the notes after them.", "values": {"sites": {"Ir1": {"isomer_shift_mm_per_s": -0.49, "quadrupole_splitting_mm_per_s": -0.41, "Vzz_1e21_V_per_m2": -2.62, "asymmetry": 0.18, "Vzz_axis": "along b", "contact_hyperfine_field_T": null}, "Ir2": {"isomer_shift_mm_per_s": -0.19, "quadrupole_splitting_mm_per_s": -0.42, "Vzz_1e21_V_per_m2": -2.41, "asymmetry": 0.9, "Vzz_axis": "along c", "contact_hyperfine_field_T": null}}, "mean_isomer_shift_mm_per_s": -0.29}, "structure": {"cell": {"a": 2.989, "b": 4.235, "c": 8.507}, "sites": [["Mn", "1a", 0, 0, 0], ["Ir", "1c", 0, 0, 0.5], ["Ir", "2r", 0, 0.5, 0.2488], ["Al", "1f", 0.5, 0.5, 0], ["Al", "1h", 0.5, 0.5, 0.5], ["Al", "2s", 0.5, 0, 0.2508]], "relaxed_in": "r²SCAN", "starting_structure": "a calculated one from the Alexandria database"}, "ground_state": {"method": "r²SCAN", "program": "dft", "energy_above_hull_meV_per_atom": 59, "magnetic_order": "ferromagnetic"}, "notes_on_the_results": {"notes": ["The parameters are for atoms at rest. Velocities are for the γ ray of 73 keV. The splitting has the sign of eQVzz, for the ground level's tabulated quadrupole moment Q of +751 mb (Stone, IAEA, INDC(NDS)-0833, 2021). A site's number counts its element's sites in the structure's order.", "At Ir1 the calculation gives a contact hyperfine field of +1.8 T, counted as positive along the crystal's net spin moment.", "At Ir2, a coarser mesh of k-points changes the quadrupole splitting by 0.03 mm/s.", "At Ir2 the calculation gives a contact hyperfine field of −32.7 T, counted as positive along the crystal's net spin moment.", "By Löwdin's projections in the DFT code, Ir1's d orbitals hold 8.20 electrons, and dxy + dx²−y² − (dxz + dyz)/2 − dz² is −0.04, with z along the axis of Vzz; Ir2's d orbitals hold 8.21 electrons, and dxy + dx²−y² − (dxz + dyz)/2 − dz² is 0.00, with z along the axis of Vzz. These counts move charge from anions to cations, so they compare only between sites with like neighbours, and to about 0.03 electron. A positive imbalance makes Vzz more positive, but uneven p orbitals, which aren't counted, often outweigh it.", "The isomer shift is against Ir metal, from the density at the nucleus by a straight line that is fitted to the measured shifts of 7 sites. So few sites make the known error itself unsure, and five of them are complex ions, which we calculated in salts of our own choice."]}, "run_times": {"this_property": ["r²SCAN single point with electric field gradients (8 atoms, 3,528 k-points, spin-polarised): 72 s on 16 vCPUs (Intel Xeon).", "r²SCAN single point with electric field gradients on a coarser k-mesh as a check (8 atoms, 1,728 k-points, spin-polarised): 78 s on 4 vCPUs (Intel Xeon).", "r²SCAN single point (8 atoms, 840 k-points, spin-polarised): 2.0 min on 16 vCPUs (AMD EPYC).", "Together these used 57 vCPU-minutes."]}}